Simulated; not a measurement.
{"formula": "C5H6O4Zn", "space_group": "P2/c", "property": "refractive index and optical absorption", "method": {"name": "r²SCAN+rVV10 by independent particles, moved to HSE06's gap, without excitons, local fields, phonons or spin–orbit coupling", "program": "dft", "known_error": "In our tests on 54 crystals with direct gaps over 1.2 eV, it missed the refractive index measured below the gap by 3% on average, while Abbe numbers were about a quarter too high, and absorption near the edge was often only half the measured."}, "notes": ["The onsets share the error of HSE06's gap. In our tests on 19 crystals other than halides to which it gave over 6 eV, HSE06 missed the measured gap, mostly an edge of absorption, by 0.65 eV on average, and was usually too narrow.", "The remaining notes are on the crystal's structure and ground state.", "The gap in r²SCAN+rVV10 is typically 20 to 30% too narrow, by our tests."], "caution": "The crystal's structure or ground state is in some doubt; see the notes after the results.", "values": {"refractive_index_at_long_wavelengths": 1.61, "electronic_permittivity": 2.61, "refractive_index_at_589_nm": 1.63, "refractive_index_at_589_nm_by_polarisation": {"at 41° from a": 1.58, "along b": 1.64, "at 40° from c": 1.67}, "birefringence_at_long_wavelengths": 0.091, "birefringence_at_589_nm": 0.095, "abbe_number": 62, "onset_of_direct_absorption_at_1_per_μm_eV": 7.0, "onset_above_band_gap_eV": 0.24, "onset_of_direct_absorption_at_10_per_μm_eV": 7.33, "direct_absorption_at_589_nm_per_μm": 0, "efficiency_of_an_ideal_solar_cell_0.5_μm_thick_by_direct_absorption_percent": 0.0}, "structure": {"cell": {"a": 13.613, "b": 4.729, "c": 9.09, "beta": 89.23}, "sites": [["Zn", "4g", 0.2471, 0.0186, 0.5032], ["H", "4g", 0.03, 0.2404, 0.4075], ["H", "4g", 0.0413, 0.2873, 0.6759], ["H", "4g", 0.1136, 0.2521, 0.2622], ["H", "4g", 0.3769, 0.4472, 0.6037], ["H", "4g", 0.4568, 0.1593, 0.5931], ["H", "4g", 0.4637, 0.3818, 0.3308], ["C", "2e", 0, 0.573, 0.25], ["C", "2f", 0.5, 0.5192, 0.25], ["C", "4g", 0.0703, 0.388, 0.3361], ["C", "4g", 0.1419, 0.4549, 0.9301], ["C", "4g", 0.3534, 0.1411, 0.7675], ["C", "4g", 0.4226, 0.3079, 0.6706], ["O", "4g", 0.1302, 0.1915, 0.9476], ["O", "4g", 0.2126, 0.4175, 0.4903], ["O", "4g", 0.2832, -0.0034, 0.2108], ["O", "4g", 0.3646, 0.1396, 0.9053]], "relaxed_in": "r²SCAN+rVV10", "starting_structure": "a measured one from the Crystallography Open Database"}, "ground_state": {"method": "r²SCAN+rVV10", "program": "dft", "energy_above_hull_meV_per_atom": 105, "magnetic_order": "none"}, "notes_on_the_results": {"notes": ["Every transition is moved up by 1.42 eV, which makes the least direct gap 6.85 eV, as in HSE06. The band gap in HSE06 is 6.76 eV, and without phonons nothing is absorbed between the two.", "The transition across r²SCAN+rVV10's least direct gap, at Γ, is forbidden or nearly so: its Kane energy 2|p|²/m is under 0.01 eV. The first transition at that point whose mean Kane energy is 1 eV or more lies 1.02 eV higher.", "Some polarisation reaches 1 per μm at 6.92 eV, and at 7.19 eV all of them do, a spread of 0.27 eV. The first polarisation lies at 41° from a and the last at 45° from c, 87° apart.", "Up to 14 eV, the mean ε₂, smoothed by 0.1 eV, has a peak of 3.2 at 8.4 eV.", "The remaining notes are on the crystal's structure and ground state.", "Its volume ends 5% smaller than in the measured structure from which it began."]}, "run_times": {"this_property": ["HSE06 single point with band energies (64 atoms, 8 k-points, bands at 4 k-points): 40 s on 16 vCPUs (AMD EPYC).", "r²SCAN+rVV10 single point with independent-particle optics (64 atoms, 30 k-points, 271 bands, k·p interpolation between the k-points): 54 s on 16 vCPUs (AMD EPYC).", "r²SCAN+rVV10 single point with independent-particle optics (64 atoms, 30 k-points, 1 k-point for the optics, 101 empty bands): 36 s on 16 vCPUs (AMD EPYC).", "Together these used 35 vCPU-minutes."]}}